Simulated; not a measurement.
{"formula": "CaCuAu4Ga2", "space_group": "R-3m", "property": "Bader charges", "method": {"name": "r²SCAN, with Bader's analysis of the density", "program": "our DFT code", "known_error": "In our tests on over 100 crystals, our DFT code's and VASP's mean charges of an element differed by 0.01 e in the median, and by about 0.3 e at most, in perchlorates, where our DFT code's match a calculation with all the electrons."}, "notes": ["Sites are numbered by element in the order of the structure's list, and are given only where an element's atoms differ by 0.05 e or more.", "A Bader charge is not an oxidation state: in a salt it's usually smaller, and in an alloy it also counts how the atoms share the space.", "Our own script averages the atoms' charges, and gives any maximum of the density on a bond between two like atoms of a non-metal or metalloid to those atoms.", "Electrons between the atoms, as in an electride, count as an atom's unless the density has a maximum there.", "The values leave out spin–orbit coupling."], "structure": {"cell": {"a": 4.396, "c": 26.577}, "sites": [["Ca", "3a", 0, 0, 0], ["Cu", "3b", 0, 0, 0.5], ["Au", "6c", 0, 0, 0.1373], ["Au", "6c", 0, 0, 0.4014], ["Ga", "6c", 0, 0, 0.2448]], "relaxed_in": "r²SCAN", "starting_structure": "a calculated one from the Alexandria database"}, "values": {"mean_charges_e": {"Ca": 1.46, "Cu": 0.36, "Au": -0.73, "Ga": 0.56}, "charges_of_unlike_sites_e": {"Au1": -0.46, "Au2": -1.0}, "mean_basin_volumes_Å3": {"Ca": 14.0, "Cu": 10.8, "Au": 23.4, "Ga": 15.0}}, "ground_state": {"method": "r²SCAN", "program": "our DFT code", "energy_above_hull_meV_per_atom": 94, "magnetic_order": "none"}, "run_times": {"this_property": ["Our DFT code, r²SCAN single point with Bader charges (8 atoms, 722 k-points): 30 s on 4 vCPUs (AMD EPYC)."]}}